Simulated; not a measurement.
{"about": "The threshold displacement energy is the least kinetic energy that one atom of a crystal has to be given for a defect to be left behind. It decides which ions and electrons damage the crystal in plasma etching, ion implantation and electron microscopy, and it depends strongly on the direction of the kick.", "case": "B, bonded to 4 N, in BN (zinc blende structure), kicked in one direction (random direction 6, along [1 1 0.17], 28° from pointing at a bonded neighbour)", "series": ["Displacing B, bonded to 4 N, in BN (zinc blende structure), as the kick's direction (indexed in cubic axes) changes", "Displacing an atom A, bonded to 4 X, in crystals AX of the zinc blende structure, with the kick's direction fixed (random direction 6, along [1 1 0.17], 28° from pointing at a bonded neighbour), as the crystal changes"], "method": "Born–Oppenheimer molecular dynamics in r²SCAN, in VASP (plane waves to 400 eV, the PAW files B_GW, N_GW_new, the Γ point alone, no spin, and Gaussian smearing of 0.1 eV), in a cell of 184 atoms at the lattice constants of r²SCAN. One atom of the relaxed crystal is given the kick, and our own velocity Verlet integrator moves the atoms on VASP's forces. Friction on the half of the atoms that lie farthest from the kick stands in for the rest of the crystal. A trajectory ends once every atom is back on a site of its own element, though not necessarily its first one, or once the damage has stopped changing. What is left is then relaxed, and counts as damage if an atom is still out of place and the cell lies over 0.5 eV above the perfect one. The kick is raised in strides of 20%, or more while no atom gets far, and the first stride that leaves damage is halved. Where an atom first went over 1.8 bonds and came back, at under two thirds of the threshold, the kicks 9.5% on either side are tried too. In this direction the damage was watched three times as long as in others, since that of one kick had healed, or seemed to change, after the usual time.", "limits": "The nuclei are classical and start at rest, with no thermal or zero-point motion, which would blur the threshold. The electrons stay in their lowest state without spin, so excited states and doping play no part. The cell as a whole is neutral, though a vacancy and an interstitial in it can take opposite charges. Damage counts as lasting if it's still there at the end, however small the barrier to its healing, so much of it may not survive at room temperature. A stronger kick doesn't always leave more damage, and a narrow window of damage can be missed between the kicks that were tried, or below them.", "tests_of_the_method": "The cell's size, the friction and the rules for ending a trajectory were tested without DFT, on 180 thresholds in eight classical models of Si, diamond, SiC, GaN, CdTe, quartz and MgO, against longer runs in cells of about 4,000 atoms with no friction, and with the damage relaxed in both. Of the thresholds for any damage, 60% were the same and 86% within 20%, but 8% differed by over a factor of 1.5, and those for a vacancy and an interstitial did about as well. In the same models a search in steps of 9.5% found a lower window of damage in a tenth of the cases, a median 30% lower. The PAW files' errors at short range are from two free atoms' energy in r²SCAN, in VASP at 400 eV, less that with all electrons, in PySCF. Of 24 relaxed vacancy–interstitial pairs that were drawn at random (in Al2O3, AlN, GaAs, Ge, MgO, Si3N4, SiC, SiGe, SiO2), and run for 0.5 ps at about 250 K, 24 lasted. ", "lab_check": "In tetrahedral semiconductors this method passed its check against measurements. It sets r²SCAN's least threshold for a vacancy and an interstitial, over 10 to 16 directions, against one study's least threshold for each atom, as measured by irradiation with electrons: Si in Si, 10.4 against 12.9 eV (−19%, Loferski and Rappaport, Phys. Rev. 111, 432 (1958)); Ge in Ge, 9.52 against 14.5 eV (−34%, Loferski and Rappaport, Phys. Rev. 111, 432 (1958)); C in diamond, 31.1 against 35 eV (−11%, Phys. Rev. B 14, 3690 (1976)); C in SiC (3C), 18 against 21 eV (−14%, Limoge, C. R. Physique 9, 370 (2008)); As in GaAs, 10.4 against 10 eV (+4%, Barry et al., IEEE Trans. Nucl. Sci. 37, 1726 (1990)); P in InP, 10.4 against 8 eV (+30%, Massarani and Bourgoin, Phys. Rev. B 34, 2470 (1986)); Ga in GaN, 23.7 against 19 eV (+25%, IEEE Trans. Nucl. Sci. (2002)). The median error is 19%, against a pass mark of 25%. Of the 13 pairs whose measured values differ by a factor of 1.5 or more, 11 are in the right order, against a mark of 80%, and the error in their log ratios is 32% of those ratios' size, against a mark of 50%. Our rule for an empty site was changed after InP's first results had been seen. That is 7 of the 14 atoms that were planned, and the rest were left out for their cost and their little use in chips. Indium in InP wasn't among them, as its two measurements disagree (3 to 4 eV, and 6.7), but our 10.4 eV is at least 55% over both, and with 6.7 the pairs' order would just miss its mark. Our damage may be among any element and has to last only a picosecond or less, whereas a measurement is put down to one element, and sees only defects that last far longer.", "crystal_in_r²SCAN": {"name": "BN (zinc blende structure)", "axes_in_which_directions_are_indexed_Å": {"a": [3.609, 0.0, 0.0], "b": [0.0, 3.609, 0.0], "c": [0.0, 0.0, 3.609]}, "volume_per_atom_Å³": 5.88, "masses_Da": {"B": 10.81, "N": 14.01}, "shortest_distance_between_the_supercell's_images_Å": 11.1, "the_struck_atom's_bonds_Å": {"N": [1.56, 1.56, 1.56, 1.56]}, "the_struck_atom's_Bader_charge": 2.19, "mean_Bader_charges": {"B": 2.19, "N": -2.19}}, "direction": {"name": "random direction 6, along [1 1 0.17], 28° from pointing at a bonded neighbour", "unit_vector": [0.7, 0.704, 0.12], "atoms_near_its_line": [{"element": "N", "ahead_Å": 1.38, "aside_Å": 0.74}, {"element": "B", "ahead_Å": 2.53, "aside_Å": 0.31}, {"element": "N", "ahead_Å": 3.91, "aside_Å": 0.44}]}, "threshold_displacement_energy_in_r²SCAN": {"for_any_lasting_damage": {"eV": 37.4, "between_eV": [35.7, 39.1]}, "for_a_vacancy_and_an_interstitial": {"eV": 37.4, "between_eV": [35.7, 39.1]}, "about": "Each is the middle of the two kicks that it lies between. The second needs an empty site: one that is left over when as many sites as possible are each given an atom of their own, within 0.8 of their shortest bond, or 0.65 for an atom of another element that has a nearer site. The second is usually sought up to three times the first, or 153 eV. The first also counts switched bonds and swapped atoms, if they cost over 0.5 eV. Either counts damage among any of the crystal's elements, and not only the struck one."}, "kicks_tried_in_r²SCAN": [{"kick_eV": 11.9, "outcome": "no damage: the crystal healed", "farthest_move_of_the_struck_atom_Å": 0.94, "most_kinetic_energy_of_another_atom_eV": 2.7, "fs": 48, "steps": 33, "drift_in_energy_as_percent_of_the_kick": 0.2}, {"kick_eV": 17.2, "outcome": "no damage: the crystal healed", "farthest_move_of_the_struck_atom_Å": 1.28, "most_kinetic_energy_of_another_atom_eV": 3.9, "fs": 54, "steps": 41, "drift_in_energy_as_percent_of_the_kick": -0.4}, {"kick_eV": 20.6, "outcome": "no damage: the crystal healed", "farthest_move_of_the_struck_atom_Å": 1.51, "most_kinetic_energy_of_another_atom_eV": 4.6, "fs": 61, "steps": 47, "drift_in_energy_as_percent_of_the_kick": -0.1}, {"kick_eV": 24.8, "outcome": "no damage: the crystal healed", "farthest_move_of_the_struck_atom_Å": 1.82, "most_kinetic_energy_of_another_atom_eV": 5.5, "fs": 64, "steps": 54, "drift_in_energy_as_percent_of_the_kick": -0.1}, {"kick_eV": 29.7, "outcome": "no damage: the crystal healed", "farthest_move_of_the_struck_atom_Å": 2.29, "most_kinetic_energy_of_another_atom_eV": 6.3, "fs": 92, "steps": 72, "drift_in_energy_as_percent_of_the_kick": -0.2}, {"kick_eV": 32.6, "outcome": "no damage: the crystal healed", "farthest_move_of_the_struck_atom_Å": 3.16, "most_kinetic_energy_of_another_atom_eV": 6.8, "fs": 260, "steps": 137, "drift_in_energy_as_percent_of_the_kick": -0.8}, {"kick_eV": 35.7, "outcome": "no damage: the crystal healed", "farthest_move_of_the_struck_atom_Å": 3.15, "most_kinetic_energy_of_another_atom_eV": 7.3, "fs": 211, "steps": 122, "drift_in_energy_as_percent_of_the_kick": -1.0}, {"kick_eV": 39.1, "outcome": "damage (empty sites: 1 B; atoms between sites or sharing one: 1 B)", "farthest_move_of_the_struck_atom_Å": 3.32, "most_kinetic_energy_of_another_atom_eV": 7.7, "stored_energy_eV": 14.17, "fs": 447, "steps": 188, "drift_in_energy_as_percent_of_the_kick": -1.2}, {"kick_eV": 42.8, "outcome": "no damage: the crystal healed", "farthest_move_of_the_struck_atom_Å": 3.43, "most_kinetic_energy_of_another_atom_eV": 8.2, "fs": 142, "steps": 103, "drift_in_energy_as_percent_of_the_kick": -0.4}, {"kick_eV": 51.4, "outcome": "no damage: the crystal healed", "farthest_move_of_the_struck_atom_Å": 3.56, "most_kinetic_energy_of_another_atom_eV": 9.7, "fs": 285, "steps": 160, "drift_in_energy_as_percent_of_the_kick": -1.1}, {"kick_eV": 61.6, "outcome": "no damage: the crystal healed", "farthest_move_of_the_struck_atom_Å": 3.63, "most_kinetic_energy_of_another_atom_eV": 14.7, "fs": 225, "steps": 161, "drift_in_energy_as_percent_of_the_kick": -0.6}, {"kick_eV": 74.0, "outcome": "no damage: the crystal healed", "farthest_move_of_the_struck_atom_Å": 3.91, "most_kinetic_energy_of_another_atom_eV": 22.3, "fs": 226, "steps": 164, "drift_in_energy_as_percent_of_the_kick": -0.6}, {"kick_eV": 81.0, "outcome": "damage (empty sites: 1 B; atoms between sites or sharing one: 1 B)", "farthest_move_of_the_struck_atom_Å": 3.7, "most_kinetic_energy_of_another_atom_eV": 26.8, "stored_energy_eV": 15.51, "fs": 513, "steps": 255, "drift_in_energy_as_percent_of_the_kick": -1.2}, {"kick_eV": 88.7, "outcome": "damage (empty sites: 1 B; atoms between sites or sharing one: 1 B)", "farthest_move_of_the_struck_atom_Å": 3.71, "most_kinetic_energy_of_another_atom_eV": 32.3, "stored_energy_eV": 12.57, "fs": 521, "steps": 267, "drift_in_energy_as_percent_of_the_kick": -1.1}], "course_of_the_weakest_damaging_kick_in_r²SCAN": {"kick_eV": 39.1, "columns": ["fs", "the struck atom's distance from its site, Å", "its kinetic energy, eV", "the cell's potential energy, eV"], "rows": [[2.13, 0.55, 32.55, 6.4], [3.0, 0.75, 26.04, 12.2], [4.93, 1.1, 18.42, 13.72], [6.68, 1.37, 15.04, 14.82], [10.0, 1.74, 8.79, 19.43], [15.26, 2.14, 5.57, 26.15], [23.19, 2.67, 2.07, 28.51], [35.1, 3.22, 0.69, 27.67], [51.22, 3.23, 0.11, 26.0], [77.94, 2.99, 0.09, 24.79], [115.98, 2.98, 0.18, 22.86], [172.93, 2.99, 0.01, 21.3], [258.95, 2.91, 0.03, 18.5], [385.33, 2.95, 0.0, 16.13]], "highest_potential_energy": {"eV": 28.51, "as_percent_of_the_kick": 73, "fs": 23.2, "the_struck_atom's_distance_from_its_site_Å": 2.67}, "most_kinetic_energy_of_another_atom": {"element": "N", "eV": 7.74, "fs": 6.1}, "closest_approaches_Å": {"B–B": 1.24, "B–N": 0.99, "N–N": 1.91}, "error_of_the_PAW_files_for_two_free_atoms_that_close_as_percent_of_the_kick": {"B–B": -0.1, "B–N": -0.2}}, "what_it_leaves_in_r²SCAN": {"kick_eV": 39.1, "the_struck_atom_ends": "between sites, 3.0 Å from its start", "empty_sites": [{"element": "B", "from_the_struck_atom's_site_Å": 0.0}], "atoms_out_of_place": 1, "those_atoms": [{"atom": "the struck B (number 0)", "moved_Å": 2.99, "nearest_site": "N", "from_that_site_Å": 1.52, "from_the_nearest_empty_site_or_its_periodic_image_Å": 2.99, "neighbours_Å": [["N", 1.49], ["N", 1.49], ["N", 1.5], ["N", 1.63], ["B", 1.96], ["B", 1.96], ["B", 1.96], ["B", 2.0]]}], "atoms_that_took_a_like_atom's_site": 0, "stored_energy_eV": 14.17, "stored_as_percent_of_the_kick": 36}, "energies_by_method": {"about": "Single points in VASP, without spin, on the r²SCAN structures from the kick of 39.1 eV, each less the perfect cell's energy in the same method. They show how far the methods agree on the energies behind the threshold, and aren't thresholds themselves.", "potential_energy_of_its_highest_frame": {"r²SCAN": {"eV": 28.5}, "PBEsol": {"eV": 27.82, "percent_over_r²SCAN": -2.4}, "RPBE": {"eV": 28.12, "percent_over_r²SCAN": -1.4}, "HSE06": {"eV": 28.82, "percent_over_r²SCAN": 1.1}, "with_other_settings": {"r²SCAN on four k-points": {"eV": 28.52, "percent_over_r²SCAN": 0.0}}, "the_methods_agree_on_its_sign": true}, "energy_stored_in_the_relaxed_damage": {"r²SCAN": {"eV": 14.17}, "PBEsol": {"eV": 14.05, "percent_over_r²SCAN": -0.9}, "RPBE": {"eV": 14.09, "percent_over_r²SCAN": -0.5}, "HSE06": {"eV": 14.42, "percent_over_r²SCAN": 1.8}, "with_other_settings": {"r²SCAN on four k-points": {"eV": 14.18, "percent_over_r²SCAN": 0.1}}, "the_methods_agree_on_its_sign": true}, "spin": "In r²SCAN, a start from parallel moments on the atoms around the damage finds no lower state with spin."}, "projectiles_from_r²SCAN's_threshold_for_any_damage": {"about": "The least energy with which each could hand a free atom of this element 37.4 eV, in one head-on collision. These aren't a real ion's thresholds: it loses energy on its way in and pushes on several atoms at once, but in a compound can hand on more by way of another element's atom.", "ions_eV": {"H": 120.0, "He": 47.4, "B": 37.4, "F": 40.5, "Ar": 55.8, "As": 84.9, "Xe": 133.0}, "electron_keV": 159.0}, "structures": {"about": "Lengths are in Å, positions are Cartesian, and atoms are counted from 0.", "primitive_cell": {"symbols": ["B", "N"], "cell": [[0.0, 1.8044, 1.8044], [1.8044, 0.0, 1.8044], [1.8044, 1.8044, 0.0]], "positions": [[0.0, 0.0, 0.0], [0.9022, 0.9022, 0.9022]]}, "struck_atom_of_the_primitive_cell": 0, "supercell_in_primitive_vectors": [[5, -2, -3], [3, 3, -2], [4, -2, 2]], "struck_atom_of_the_supercell": {"number": 0, "starts_at": [0.0, 0.0, 0.0]}, "supercell_after_the_kick_of_39.1_eV": {"symbols": ["B", "N", "B", "N", "B", "N", "B", "N", "B", "N", "B", "N", "B", "N", "B", "N", "B", "N", "B", "N", "B", "N", "B", "N", "B", "N", "B", "N", "B", "N", "B", "N", "B", "N", "B", "N", "B", "N", "B", "N", "B", "N", "B", "N", "B", "N", "B", "N", "B", "N", "B", "N", "B", "N", "B", "N", "B", "N", "B", "N", "B", "N", "B", "N", "B", "N", "B", "N", "B", "N", "B", "N", "B", "N", "B", "N", "B", "N", "B", "N", "B", "N", "B", "N", "B", "N", "B", "N", "B", "N", "B", "N", "B", "N", "B", "N", "B", "N", "B", "N", "B", "N", "B", "N", "B", "N", "B", "N", "B", "N", "B", "N", "B", "N", "B", "N", "B", "N", "B", "N", "B", "N", "B", "N", "B", "N", "B", "N", "B", "N", "B", "N", "B", "N", "B", "N", "B", "N", "B", "N", "B", "N", "B", "N", "B", "N", "B", "N", "B", "N", "B", "N", "B", "N", "B", "N", "B", "N", "B", "N", "B", "N", "B", "N", "B", "N", "B", "N", "B", "N", "B", "N", "B", "N", "B", "N", "B", "N", "B", "N", "B", "N", "B", "N"], "cell": [[-9.0221, 3.6089, 5.4133], [1.8044, 1.8044, 10.8266], [0.0, 10.8266, 3.6089]], "positions": [[1.73, 1.73, -1.73], [0.97, 0.97, 1.01], [0.02, 1.77, 1.8], [0.9, 2.73, 2.74], [0.0, 5.42, 1.81], [0.9, 6.31, 2.71], [-1.79, 1.79, 3.6], [-0.9, 2.71, 4.51], [0.0, 3.61, 3.62], [0.9, 4.52, 4.52], [-0.01, 1.8, 5.41], [0.9, 2.71, 6.32], [-3.59, 3.59, 3.61], [-2.71, 4.51, 4.51], [-1.8, 5.42, 3.61], [-0.9, 6.32, 4.51], [0.0, 7.23, 3.61], [0.9, 8.12, 4.51], [-1.81, 3.6, 5.41], [-0.91, 4.51, 6.31], [-0.01, 5.42, 5.41], [0.9, 6.32, 6.31], [-0.04, 3.61, 7.21], [0.88, 4.54, 8.09], [-5.39, 3.55, 5.46], [-4.52, 4.51, 6.32], [-3.6, 5.4, 5.43], [-2.71, 6.31, 6.32], [-1.81, 7.22, 5.42], [-0.91, 8.1, 6.34], [-0.04, 9.06, 5.38], [0.9, 9.93, 6.32], [-3.61, 3.6, 7.22], [-2.72, 4.51, 8.12], [-1.81, 5.41, 7.22], [-0.91, 6.32, 8.13], [-0.01, 7.22, 7.22], [0.9, 8.12, 8.12], [-1.81, 3.61, 9.02], [-0.93, 4.54, 9.92], [-0.04, 5.43, 9.03], [0.9, 6.31, 9.93], [0.01, 3.58, 10.81], [0.91, 4.51, 11.73], [-7.23, 5.4, 5.64], [-6.29, 6.34, 6.34], [-5.4, 7.22, 5.43], [-4.51, 8.12, 6.32], [-3.6, 9.02, 5.42], [-2.72, 9.92, 6.33], [-1.77, 10.79, 5.38], [-0.9, 11.72, 6.32], [-7.25, 3.63, 7.21], [-6.29, 4.51, 8.15], [-5.41, 5.41, 7.25], [-4.51, 6.32, 8.13], [-3.61, 7.22, 7.22], [-2.71, 8.12, 8.13], [-1.81, 9.02, 7.21], [-0.9, 9.92, 8.12], [0.0, 10.82, 7.2], [0.9, 11.73, 8.12], [-5.41, 3.61, 9.03], [-4.51, 4.51, 9.93], [-3.61, 5.42, 9.03], [-2.71, 6.33, 9.93], [-1.81, 7.22, 9.02], [-0.9, 8.12, 9.93], [0.0, 9.03, 9.02], [0.9, 9.92, 9.92], [-3.6, 3.6, 10.82], [-2.7, 4.51, 11.73], [-1.81, 5.42, 10.82], [-0.9, 6.32, 11.73], [0.0, 7.23, 10.83], [0.9, 8.12, 11.73], [-1.79, 3.59, 12.62], [-0.9, 4.5, 13.53], [0.0, 5.41, 12.63], [0.9, 6.32, 13.54], [-7.22, 7.23, 7.25], [-6.31, 8.13, 8.13], [-5.41, 9.02, 7.22], [-4.51, 9.91, 8.13], [-3.6, 10.81, 7.22], [-2.71, 11.72, 8.12], [-7.22, 5.41, 9.03], [-6.31, 6.32, 9.93], [-5.41, 7.22, 9.03], [-4.51, 8.12, 9.93], [-3.61, 9.02, 9.02], [-2.7, 9.92, 9.93], [-1.8, 10.82, 9.02], [-0.9, 11.73, 9.92], [-5.42, 5.4, 10.82], [-4.51, 6.31, 11.72], [-3.6, 7.22, 10.81], [-2.71, 8.12, 11.74], [-1.79, 9.03, 10.82], [-0.9, 9.93, 11.73], [0.0, 10.83, 10.83], [0.91, 11.73, 11.73], [-3.59, 5.4, 12.62], [-2.69, 6.31, 13.53], [-1.78, 7.22, 12.63], [-0.9, 8.12, 13.53], [0.01, 9.04, 12.64], [0.91, 9.92, 13.54], [-7.21, 10.82, 7.22], [-6.29, 11.7, 8.12], [-5.4, 12.59, 7.22], [-4.51, 13.53, 8.12], [-7.22, 9.03, 9.03], [-6.31, 9.93, 9.93], [-5.41, 10.82, 9.02], [-4.51, 11.72, 9.93], [-3.6, 12.62, 9.02], [-2.72, 13.53, 9.92], [-7.23, 7.22, 10.82], [-6.32, 8.13, 11.72], [-5.41, 9.03, 10.81], [-4.51, 9.92, 11.73], [-3.6, 10.84, 10.82], [-2.71, 11.73, 11.73], [-1.81, 12.64, 10.82], [-0.93, 13.54, 11.7], [-7.27, 5.36, 12.6], [-6.29, 6.34, 13.54], [-5.42, 7.21, 12.51], [-4.55, 8.08, 13.57], [-3.56, 9.07, 12.59], [-2.71, 9.92, 13.53], [-1.78, 10.85, 12.63], [-0.9, 11.73, 13.53], [0.01, 12.65, 12.66], [0.8, 13.61, 13.46], [-5.42, 5.18, 14.44], [-4.52, 6.33, 15.31], [-3.49, 7.21, 14.44], [-2.7, 8.11, 15.34], [-1.79, 9.03, 14.44], [-0.92, 9.9, 15.34], [0.04, 10.87, 14.47], [0.83, 11.66, 15.41], [-7.25, 12.63, 9.0], [-6.32, 13.53, 9.92], [-7.23, 10.84, 10.82], [-6.32, 11.73, 11.73], [-5.42, 12.63, 10.82], [-4.51, 13.53, 11.73], [-7.24, 9.04, 12.62], [-6.32, 9.94, 13.53], [-5.41, 10.85, 12.62], [-4.51, 11.73, 13.53], [-3.6, 12.64, 12.63], [-2.71, 13.54, 13.53], [-7.45, 7.21, 14.44], [-6.29, 8.11, 15.31], [-5.42, 9.14, 14.44], [-4.51, 9.94, 15.34], [-3.6, 10.84, 14.43], [-2.7, 11.72, 15.33], [-1.79, 12.63, 14.43], [-0.9, 13.53, 15.33], [-7.23, 12.64, 12.62], [-6.32, 13.53, 13.54], [-7.23, 10.84, 14.44], [-6.32, 11.72, 15.33], [-5.41, 12.63, 14.43], [-4.51, 13.52, 15.33], [-7.27, 9.05, 16.29], [-6.32, 9.92, 17.14], [-5.42, 10.84, 16.25], [-4.51, 11.72, 17.14], [-3.6, 12.62, 16.24], [-2.7, 13.52, 17.14], [-7.23, 14.43, 14.43], [-6.32, 15.34, 15.34], [-7.22, 12.63, 16.24], [-6.31, 13.5, 17.12], [-5.41, 14.4, 16.23], [-4.48, 15.31, 17.11], [-7.2, 14.44, 18.07], [-6.24, 15.23, 18.87]]}}, "notes_on_the_results": {"doubts": ["The damage at 39.1 eV lies in a narrow window, since the next stronger kick that was tried, 42.8 eV, left none."]}, "run_times": ["r²SCAN relaxation of the crystal's own cell in VASP (2 atoms): 31 s on 16 vCPUs (AMD EPYC).", "r²SCAN relaxation in VASP (184 atoms): 177 s on 32 vCPUs (Intel Xeon).", "a leg of a r²SCAN trajectory in VASP, 23 runs (184 atoms): 334 to 3,643 s each on 32 vCPUs (AMD EPYC, Intel Xeon).", "r²SCAN relaxation after a trajectory, in VASP, 3 runs (184 atoms): 197 to 362 s each on 32 vCPUs (AMD EPYC).", "single points in VASP (r²SCAN, PBEsol, RPBE), 3 runs (184 atoms): 71 to 97 s each on 32 vCPUs (AMD EPYC, Intel Xeon).", "single point in VASP (r²SCAN), 4 runs (184 atoms): 68 to 178 s each on 32 vCPUs (AMD EPYC, Intel Xeon).", "single points in VASP (r²SCAN, HSE06), 3 runs (184 atoms): 249 to 481 s each on 32 vCPUs (AMD EPYC).", "r²SCAN single point in VASP, with Bader's charges by critic2 (184 atoms): 85 s on 32 vCPUs (AMD EPYC)."]}